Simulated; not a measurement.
{"formula": "Ti2FeIr2CuGa2", "space_group": "P-4m2", "property": "magnetic ground state among collinear orders", "method": {"name": "r²SCAN", "program": "dft", "known_error": "On metals of V to Ni other than oxides and halides in our tests, it told rightly whether a magnet has a net moment or is an antiferromagnet in 82 of 96, made strong magnets' net moments 14% too large on average, and gave moments to 13 of 22 that have no magnetic order. Its competing phases and elements may have used any of our builds. Put on one zero, their energies agreed within 0.13 meV per atom in nine of ten, but about one magnetic run in fifty ended in another state."}, "notes": ["The moments are spins alone, and a site's is that within a sphere whose radius is about 0.4 of its atom's shortest bond.", "A label such as Ir2 counts that element's sites, in the structure's order.", "The values with spin–orbit coupling rest on a further run, with no atom moved and the spins started along c. All the others leave it out.", "r²SCAN puts the magnetic metals Cr, Fe and Co too low in energy beside many of their compounds, so one that has been made can seem unstable, most of all where that element is among its competing phases.", "Plain r²SCAN's moments in the antiferromagnetic metals that we tested were about right where the measured ones are large, but 1 to 2 μB too high where those are about 2 μB or less. Plain r²SCAN also gives moments, small or large, to many metals that have no magnetic order."], "caution": "Some of these results are doubtful; see the notes after them.", "structure": {"cell": {"a": 4.26, "c": 6.081}, "sites": [["Ti", "2g", 0, 0.5, 0.2441], ["Fe", "1a", 0, 0, 0], ["Ir", "1b", 0.5, 0.5, 0], ["Ir", "1d", 0, 0, 0.5], ["Cu", "1c", 0.5, 0.5, 0.5], ["Ga", "2g", 0, 0.5, 0.751]], "relaxed_in": "r²SCAN", "starting_structure": "a calculated one from the Open Quantum Materials Database"}, "values": {"magnetic_order": "antiferromagnetic", "kind_of_order_is_decided_in_this_method": true, "net_moment_μB_per_formula_unit": 0.0, "site_moments_μB": {"Fe": [2.28, -2.28], "Ir2": [0.1, -0.1]}, "with_spin_orbit": {"sizes_of_spin_moments_μB": {"Fe": 2.25}}, "without_it_on_the_same_k_points": {"sizes_of_spin_moments_μB": {"Fe": 2.23}}, "list_of_orders": [{"order": "the ground state's order (spins opposed in all of the Fe–Fe pairs at 4.24 Å and none at 6.12 Å)", "energy_meV_per_magnetic_atom": -75}, {"order": "spins opposed in all of the Fe–Fe pairs at 4.24 Å and half at 6.12 Å", "energy_meV_per_magnetic_atom": -58}, {"order": "spins opposed in all of the Fe–Fe pairs at 4.24 Å and all at 6.12 Å", "energy_meV_per_magnetic_atom": -50}, {"order": "parallel spins (1.7 μB on Fe)", "energy_meV_per_magnetic_atom": 0}]}, "ground_state": {"method": "r²SCAN", "program": "dft", "energy_above_hull_meV_per_atom": 50}, "notes_on_the_results": {"notes": ["By their coarse meshes of k-points, the list's energies can be several meV off.", "Spins are opposed in all of the Fe–Fe pairs at 4.26 Å and in none at 6.02 Å. The spins form alternating (110) layers, 3.0 Å apart.", "This is the lowest state found from 12 collinear starts. The list's distances and energies, per Fe, are from rougher runs with fewer k-points, on the structure relaxed from parallel spins. With the two compared states relaxed and with the full k-points, this state lies 82 meV per Fe below parallel spins. The list leaves out further states, from +29 up."]}}